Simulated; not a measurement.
{"formula": "Zr2AsTe2", "space_group": "R-3m", "property": "plasma frequency and Fermi velocity", "method": {"name": "r²SCAN+rVV10", "program": "The DFT code and BoltzTraP2 26.3.1", "known_error": "In our tests on 28 metals, its plasma frequencies missed the measured ones by 13% in the median and were mostly too high, most of all in the magnets Fe and FeSn, at 1.7 and 2.6 times the measured."}, "notes": ["BoltzTraP2 interpolated the bands from 198 irreducible k-points. The sums over the Fermi surface are at 300 K, without spin–orbit coupling. The plasma frequency is Drude's, unscreened. All electrons are taken to have one mean free path λ, which isn't calculated. Correlations that make electrons heavier are left out."], "structure": {"cell": {"a": 3.901, "c": 29.793}, "sites": [["Zr", "6c", 0, 0, 0.3845], ["As", "3a", 0, 0, 0], ["Te", "6c", 0, 0, 0.2207]], "relaxed_in": "r²SCAN+rVV10", "starting_structure": "a calculated one from the Alexandria database"}, "values": {"plasma_frequency_eV": 3.63, "rms_fermi_velocity_1e5_m_per_s": 6.3, "resistivity_times_mean_free_path_1e-16_ohm_m2": 24.1, "lowest_plasma_frequency_eV": 1.85, "highest_plasma_frequency_eV": 4.24, "resistivity_times_mean_free_path_along_best_axis_1e-16_ohm_m2": 17.6, "resistivity_times_mean_free_path_along_worst_axis_1e-16_ohm_m2": 91.1}, "ground_state": {"method": "r²SCAN+rVV10", "program": "dft", "energy_above_hull_meV_per_atom": 0, "magnetic_order": "none"}, "notes_on_the_results": {"notes": ["The plasma frequency is 4.24 eV in the ab plane and 1.85 along c, with a root mean square of 3.63. On their own k-mesh, these sums have 0.33 states per eV and atom at the Fermi level.", "The resistivity times λ is 17.6 × 10⁻¹⁶ Ω m² in the ab plane and 91.1 along c, with a harmonic mean of 24.1."]}, "run_times": {"this_property": ["r²SCAN+rVV10 single point with band energies (5 atoms, 432 k-points, bands at 72 k-points): 12 s on 4 vCPUs (AMD EPYC).", "r²SCAN+rVV10 single point with band energies, 2 runs (5 atoms, 432 k-points): 8 s (bands at 198 k-points) and 10 s (bands at 320 k-points) on 16 vCPUs (AMD EPYC).", "BoltzTraP2, band interpolation and Boltzmann transport, 2 runs (5 atoms, 6 bands): 5 s (72 irreducible k-points) and 6 s (198 irreducible k-points) on 4 vCPUs (AMD EPYC).", "Together these used 6.3 vCPU-minutes."]}}